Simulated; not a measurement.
{"formula": "SrY5Bi6", "space_group": "C2/m", "property": "relaxed structure and formation energy", "method": {"name": "r²SCAN+rVV10", "program": "dft"}, "notes": ["A learned potential took the relaxation's first steps, and DFT finished it. No distortion of lower symmetry was looked for, except any that an order of spins or orbitals brings, so the crystal may be unstable against one.", "The hull is built from a list of measured and predicted phases of these elements, in the same method. Most of those were relaxed by a learned potential and then loosely by DFT, which in a few left the potential's cell as it was.", "In our tests the cohesive energies of 22 transition metals missed by 0.4 eV per atom on average, and a compound carries its elements' errors in proportion.", "Without spin–orbit coupling, which lowers free atoms of Tl, Pb, Bi and Po, the cohesive energy is too high.", "The states at the Fermi level are averaged over about 0.1 eV.", "A label such as Y1 counts that element's sites, in the structure's order.", "Our list of phases has no other structure of this formula, so none was compared."], "values": {"formation_energy_eV_per_atom": -1.095, "energy_above_hull_meV_per_atom": 25, "cohesive_energy_eV_per_atom": 4.34, "band_gap_eV": 0.0, "states_at_fermi_level_per_eV_per_atom": 0.21, "unenhanced_sommerfeld_coefficient_mJ_per_K2_per_mol_of_atoms": 0.5, "density_g_per_cm3": 7.67, "volume_Å3_per_atom": 32.22, "magnetic_order": "none", "formation_energy_with_spin_orbit_eV_per_atom": -1.096, "band_gap_with_spin_orbit_eV": 0.0, "states_at_fermi_level_with_spin_orbit_per_eV_per_atom": 0.22, "dimensions_of_bonding": 3, "is_polar": false, "nearest_neighbours_Å": {"Y–Bi": 3.1, "Sr–Bi": 3.27}, "neighbours": {"Sr": "6 Bi (2 at 3.27 and 4 at 3.28 Å) [octahedron]", "Y1": "6 Bi (2 at 3.10 and 4 at 3.19 Å) [octahedron, angles 86 to 94°]", "Y2": "6 Bi (2 at 3.17 and 4 at 3.18 Å) [octahedron]", "Y3": "6 Bi (2 at 3.12, 2 at 3.16 and 2 at 3.19 Å) [octahedron, angles 88 to 94°]", "Bi1": "5 Y (1 at 3.10, 2 at 3.16 and 2 at 3.18 Å) and 1 Sr at 3.27 Å", "Bi2": "5 Y at 3.12 to 3.19 Å and 1 Sr at 3.28 Å"}, "lowest_mixture_of_other_formulas": [{"formula": "YBi", "space_group": "Fm-3m", "share_of_atoms": 0.833, "formation_energy_eV_per_atom": -1.141, "structure_is_from": "the Materials Project"}, {"formula": "Sr11Bi10", "space_group": "I4/mmm", "share_of_atoms": 0.135, "formation_energy_eV_per_atom": -1.06, "structure_is_from": "the Materials Project"}, {"formula": "Sr2Bi3", "space_group": "Pnna", "share_of_atoms": 0.032, "formation_energy_eV_per_atom": -0.855, "structure_is_from": "the Materials Project"}], "energy_above_that_mixture_meV_per_atom": 25}, "structure": {"cell": {"a": 7.792, "b": 13.507, "c": 7.799, "beta": 109.57}, "sites": [["Sr", "2a", 0, 0, 0], ["Y", "2d", 0, 0.5, 0.5], ["Y", "4g", 0, 0.3319, 0], ["Y", "4h", 0, 0.1624, 0.5], ["Bi", "4i", 0.2598, 0, 0.7467], ["Bi", "8j", 0.2419, 0.328, 0.7429]], "relaxed_in": "r²SCAN+rVV10", "before_relaxation": {"source": "a calculated one from the Alexandria database", "space_group": "C2/m", "cell": {"a": 7.842, "b": 13.604, "c": 7.878, "beta": 109.46}, "sites": [["Sr", "2a", 0, 0, 0], ["Y", "2d", 0, 0.5, 0.5], ["Y", "4g", 0, 0.3316, 0], ["Y", "4h", 0, 0.1621, 0.5], ["Bi", "4i", 0.2602, 0, 0.7466], ["Bi", "8j", 0.2416, 0.328, 0.7426]]}}, "notes_on_the_results": {"notes": ["The values with spin–orbit coupling rest on a further run, with no atom moved. All the others leave it out. The coupling's change in the states at the Fermi level is only rough, above all near a band's edge, since its tetrahedra aren't corrected for the bands' curvature.", "The formation energy is relative to fcc Sr (ferromagnetic in r²SCAN+rVV10, unlike the real metal; the moments lower that metal by about 8 meV per Sr atom), hcp Y (ferromagnetic in r²SCAN+rVV10, unlike the real metal; the moments lower that metal by about 40 meV per Y atom) and rhombohedral Bi.", "No lower state came from starting with parallel spins."], "on_the_method": {"known_error": "On compounds with a large volume per atom in our tests, it missed measured formation enthalpies by 0.06 eV per atom and volumes by 1.7% on average. Its competing phases and elements may have used any of our builds. Put on one zero, their energies agreed within 0.13 meV per atom in nine of ten, but about one magnetic run in fifty ended in another state."}}, "run_times": {"relaxation_and_ground_state": ["The learned potential PET-MAD, first guess at the structure, which DFT may not use (12 atoms): 14 s on 4 vCPUs (AMD EPYC).", "r²SCAN+rVV10 single point (12 atoms, 3×3×3 k-mesh, spin-polarised): 21 s on 4 vCPUs (AMD EPYC).", "r²SCAN+rVV10 single point, 4 runs (12 atoms): from 7 s (100 k-points, light settings) to 12 s (294 k-points) on 16 vCPUs (AMD EPYC), summing to 41 s.", "r²SCAN+rVV10 relaxation (12 atoms, 108 k-points, 4 steps): 7 s on 16 vCPUs (AMD EPYC).", "r²SCAN+rVV10 single point with band energies (12 atoms, 5×5×5 k-mesh, bands at 185 k-points): 19 s on 16 vCPUs (AMD EPYC).", "r²SCAN+rVV10 single point with density of states (12 atoms, 60 k-points, 480-point k-mesh for the density of states): 18 s on 16 vCPUs (AMD EPYC).", "r²SCAN+rVV10+SOC single point with density of states (12 atoms, 60 k-points, 480-point k-mesh for the density of states): 29 s on 16 vCPUs (AMD EPYC).", "Together these used 33 vCPU-minutes."]}}